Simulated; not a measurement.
{"material": "Au₈Al₃", "family": "compounds of solder joints and wire bonds", "design": {"compound": "Au8Al3", "pad": "Au", "solder": "Al"}, "formula": "Au8Al3", "started_from": "a structure of the plain compound from a list of calculated crystals, which a learned potential may have relaxed", "space_group_of_that_start": "R-3c", "method": "r²SCAN, at 0 K, with the cell and atoms relaxed and without spin–orbit coupling", "check_against_measurements": {"summary": "For plain compounds the change of volume passed its check against diffraction, where differences between two missed by 1.6 percentage points (root mean square, 106 crystals), or 2.1 for those of Fe and Co (19). Differences in the heat missed calorimetry's by 11 kJ for each mole of atoms on 44 crystals, and by 9 on 8 of Fe and Co. Young's modulus was compared with measurements on 15, one of them calculated in another structure, while Fe₃Al, tried later, gave no value. The energy above rivals is unchecked.", "properties": {"change of volume": {"bar": "met", "least_change_taken_as_resolved": "2.2 percentage points"}, "heat of reaction": {"bar": "missed, with an error in a change of 11 kJ for each mole of atoms, against a bar of 8 and 27 for predicting no change", "least_change_taken_as_resolved": "11.1 kJ/mol of atoms"}, "Young's modulus": {"bar": "missed, with an error in a ratio of a factor of 1.33, against a bar of 1.22 and 1.58 for predicting no change", "least_change_taken_as_resolved": "34%"}}}, "warnings": "The compound is in the lowest of the ordered structures that were tried, which isn't always the one that is known, and it may form only when hot or under pressure. Most measured compounds of Cu, Ni, Fe and Co give out more heat than is calculated, so a positive heat needn't mean that one doesn't form. The rivals are the elements and a list of binary compounds, calculated in the same way, with no solid solutions or ternary compounds. Phonons aren't tested.", "volume_change_on_forming_from_the_solid_elements_percent": -1.98, "heat_of_formation_kJ_per_mole_of_atoms": -26.24, "energy_above_its_rivals_kJ_per_mole_of_atoms": -0.19, "rivals_lowest_mixture_by_shares_of_the_atoms": {"Au2Al": 0.545, "Au4Al": 0.455}, "largest_move_of_an_atom_on_relaxing_angstrom": 0.01, "largest_strain_of_the_cells_shape_percent": 0.3, "passes_the_test_of_stability": true, "test_of_stability": "On relaxing, no atom moves by over 0.6 Å and the cell's shape strains by at most 12%. The crystal also lies at most 5 kJ for each mole of atoms above its rivals, or, if the compound without additives already lies above its own rivals, at most 5 kJ more than that.", "volume_cubic_angstrom_per_atom": 16.756, "density_g_per_cm3": 14.925, "structure_before_relaxing": {"cell_angstrom": [[3.9218, 2.2643, 14.298], [-3.9218, 2.2643, 14.298], [0.0, -4.5285, 14.298]], "symbols": ["Al", "Al", "Al", "Al", "Al", "Al", "Al", "Al", "Al", "Al", "Al", "Al", "Au", "Au", "Au", "Au", "Au", "Au", "Au", "Au", "Au", "Au", "Au", "Au", "Au", "Au", "Au", "Au", "Au", "Au", "Au", "Au", "Au", "Au", "Au", "Au", "Au", "Au", "Au", "Au", "Au", "Au", "Au", "Au"], "fractional_positions": [[0.5, 0.5, 0.5], [-0.0, 0.0, -0.0], [0.65627, 0.65627, 0.65627], [0.84373, 0.84373, 0.84373], [0.34373, 0.34373, 0.34373], [0.15627, 0.15627, 0.15627], [0.25, 0.56627, 0.93373], [0.93373, 0.25, 0.56627], [0.56627, 0.93373, 0.25], [0.75, 0.43373, 0.06627], [0.06627, 0.75, 0.43373], [0.43373, 0.06627, 0.75], [0.71751, 0.71751, 0.71751], [0.78249, 0.78249, 0.78249], [0.28249, 0.28249, 0.28249], [0.21751, 0.21751, 0.21751], [0.43714, 0.43714, 0.43714], [0.06286, 0.06286, 0.06286], [0.56286, 0.56286, 0.56286], [0.93714, 0.93714, 0.93714], [0.5038, 0.14893, 0.79609], [0.79609, 0.5038, 0.14893], [0.14893, 0.79609, 0.5038], [0.9962, 0.70391, 0.35107], [0.35107, 0.99621, 0.70391], [0.70391, 0.35107, 0.9962], [0.4962, 0.85107, 0.20391], [0.20391, 0.4962, 0.85107], [0.85107, 0.20391, 0.4962], [0.00379, 0.29609, 0.64893], [0.64893, 0.00379, 0.29609], [0.29609, 0.64893, 0.0038], [0.85277, 0.1151, 0.37499], [0.37499, 0.85277, 0.1151], [0.1151, 0.37499, 0.85277], [0.64723, 0.12501, 0.3849], [0.3849, 0.64723, 0.12501], [0.12501, 0.3849, 0.64723], [0.14723, 0.8849, 0.62501], [0.62501, 0.14723, 0.8849], [0.8849, 0.62501, 0.14723], [0.35277, 0.87499, 0.6151], [0.6151, 0.35277, 0.87499], [0.87499, 0.6151, 0.35277]]}, "structure_after_relaxing": {"cell_angstrom": [[3.8847, 2.2428, 14.1035], [-3.8847, 2.2428, 14.1035], [0.0, -4.4857, 14.1035]], "symbols": ["Al", "Al", "Al", "Al", "Al", "Al", "Al", "Al", "Al", "Al", "Al", "Al", "Au", "Au", "Au", "Au", "Au", "Au", "Au", "Au", "Au", "Au", "Au", "Au", "Au", "Au", "Au", "Au", "Au", "Au", "Au", "Au", "Au", "Au", "Au", "Au", "Au", "Au", "Au", "Au", "Au", "Au", "Au", "Au"], "fractional_positions": [[0.5, 0.5, 0.5], [0.0, 0.0, 0.0], [0.65635, 0.65635, 0.65635], [0.84365, 0.84365, 0.84365], [0.34365, 0.34365, 0.34365], [0.15635, 0.15635, 0.15635], [0.25, 0.56669, 0.93331], [0.93331, 0.25, 0.56669], [0.56669, 0.93331, 0.25], [0.75, 0.43331, 0.06669], [0.06669, 0.75, 0.43331], [0.43331, 0.06669, 0.75], [0.71751, 0.71751, 0.71751], [0.78249, 0.78249, 0.78249], [0.28249, 0.28249, 0.28249], [0.21751, 0.21751, 0.21751], [0.43722, 0.43722, 0.43722], [0.06278, 0.06278, 0.06278], [0.56278, 0.56278, 0.56278], [0.93722, 0.93722, 0.93722], [0.50276, 0.14984, 0.79644], [0.79644, 0.50276, 0.14984], [0.14984, 0.79644, 0.50276], [0.99724, 0.70356, 0.35016], [0.35016, 0.99724, 0.70356], [0.70356, 0.35016, 0.99724], [0.49724, 0.85016, 0.20356], [0.20356, 0.49724, 0.85016], [0.85016, 0.20356, 0.49724], [0.00276, 0.29644, 0.64984], [0.64984, 0.00276, 0.29644], [0.29644, 0.64984, 0.00276], [0.85395, 0.11448, 0.37428], [0.37428, 0.85395, 0.11448], [0.11448, 0.37428, 0.85395], [0.64605, 0.12572, 0.38552], [0.38552, 0.64605, 0.12572], [0.12572, 0.38552, 0.64605], [0.14605, 0.88552, 0.62572], [0.62572, 0.14605, 0.88552], [0.88552, 0.62572, 0.14605], [0.35395, 0.87428, 0.61448], [0.61448, 0.35395, 0.87428], [0.87428, 0.61448, 0.35395]]}, "hill_moduli_GPa": {"young": 98.1, "bulk": 143.0, "shear": 35.4}, "elastic_constants_in_the_relaxed_structures_axes_GPa": [[188.1, 129.6, 109.5, 3.0, -0.0, -0.0], [129.6, 188.1, 109.5, -3.0, -0.0, 0.0], [109.5, 109.5, 213.6, -0.0, -0.0, 0.0], [3.0, -3.0, -0.0, 35.8, 0.0, 0.0], [-0.0, -0.0, -0.0, 0.0, 35.8, 3.0], [-0.0, 0.0, 0.0, 0.0, 3.0, 29.3]], "elasticity": "Voigt order xx, yy, zz, yz, xz, xy, with engineering shears, from stresses under strains of about 1% with the atoms relaxed. The moduli are Hill's means for random grains.", "run_times": ["r²SCAN relaxation of the cell, 2 runs (44 atoms): 277 to 320 s each on 16 vCPUs (AMD EPYC, Intel Xeon).", "r²SCAN relaxation in a strained cell, 4 runs (44 atoms): 255 to 620 s each on 60 vCPUs (AMD EPYC).", "r²SCAN relaxation in a strained cell, 2 runs (44 atoms): 457 to 527 s each on 16 vCPUs (Intel Xeon).", "r²SCAN bands in the DFT code (44 atoms): 75 s on 16 vCPUs (Intel Xeon)."]}